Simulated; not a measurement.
{"formula": "FeCo6Ga3", "space_group": "P2_1/m", "property": "Bader charges", "method": {"name": "r²SCAN, with Bader's analysis of the density", "program": "our DFT code", "known_error": "In our tests on over 100 crystals, our DFT code's and VASP's mean charges of an element differed by 0.01 e in the median, and by about 0.3 e at most, in perchlorates, where our DFT code's match a calculation with all the electrons."}, "notes": ["Sites are numbered by element in the order of the structure's list, and are given only where an element's atoms differ by 0.05 e or more.", "A Bader charge is not an oxidation state: in a salt it's usually smaller, and in an alloy it also counts how the atoms share the space.", "Our own script averages the atoms' charges, and gives any maximum of the density on a bond between two like atoms of a non-metal or metalloid to those atoms.", "Electrons between the atoms, as in an electride, count as an atom's unless the density has a maximum there.", "The remaining notes are on the crystal's structure and ground state.", "r²SCAN puts the magnetic metals Cr, Fe and Co too low in energy beside many of their compounds, so one that has been made can seem unstable, most of all where that element is among its competing phases.", "r²SCAN can give a metal moments that are too large, or that the real one lacks, and can choose the wrong order."], "values": {"mean_charges_e": {"Fe": 0.34, "Co": -0.18, "Ga": 0.25}, "charges_of_unlike_sites_e": {"Co1": -0.24, "Co2": -0.22, "Co3": -0.32, "Co4": -0.24, "Co5": 0.1, "Co6": -0.18}, "mean_basin_volumes_Å3": {"Fe": 10.6, "Co": 11.7, "Ga": 11.8}}, "structure": {"cell": {"a": 6.975, "b": 4.037, "c": 8.573, "beta": 106.34}, "sites": [["Fe", "2e", 0.0487, 0.25, 0.4007], ["Co", "2e", 0.1396, 0.25, 0.6966], ["Co", "2e", 0.3399, 0.25, 0.2983], ["Co", "2e", 0.5528, 0.25, 0.8979], ["Co", "2e", 0.7576, 0.25, 0.5062], ["Co", "2e", 0.8472, 0.25, 0.801], ["Co", "2e", 0.9572, 0.25, 0.1014], ["Ga", "2e", 0.2505, 0.25, -0.0007], ["Ga", "2e", 0.4482, 0.25, 0.6006], ["Ga", "2e", 0.6535, 0.25, 0.2016]], "relaxed_in": "r²SCAN", "starting_structure": "a calculated one from the Alexandria database"}, "ground_state": {"method": "r²SCAN", "program": "our DFT code", "energy_above_hull_meV_per_atom": 28, "magnetic_order": "ferromagnetic"}, "run_times": {"this_property": ["Our DFT code, r²SCAN single point with Bader charges (20 atoms, 360 k-points, spin-polarised): 2.4 min on 16 vCPUs (AMD EPYC)."]}}